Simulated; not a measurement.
{"formula": "KSrPtO3", "space_group": "C2/m", "property": "Bader charges", "method": {"name": "r²SCAN, with Bader's analysis of the density", "program": "our DFT code", "known_error": "In our tests on over 100 crystals, our DFT code's and VASP's mean charges of an element differed by 0.01 e in the median, and by about 0.3 e at most, in perchlorates, where our DFT code's match a calculation with all the electrons."}, "notes": ["Sites are numbered by element in the order of the structure's list, and are given only where an element's atoms differ by 0.05 e or more.", "A Bader charge is not an oxidation state: in a salt it's usually smaller, and in an alloy it also counts how the atoms share the space.", "Our own script averages the atoms' charges, and gives any maximum of the density on a bond between two like atoms of a non-metal or metalloid to those atoms.", "Electrons between the atoms, as in an electride, count as an atom's unless the density has a maximum there.", "The values leave out spin–orbit coupling.", "The remaining notes are on the crystal's structure and ground state.", "Without a U, r²SCAN can turn an insulating oxide or halide with moments into a metal.", "The magnetic orders were compared without spin–orbit coupling, which is strong on Pt, and can change which is lowest.", "r²SCAN can give a metal moments that are too large, or that the real one lacks, and can choose the wrong order."], "caution": "The crystal's structure or ground state is in some doubt; see the notes after the results.", "values": {"mean_charges_e": {"K": 0.83, "Sr": 1.59, "Pt": 1.04, "O": -1.15}, "charges_of_unlike_sites_e": {"O1": -1.05, "O2": -1.23, "O3": -1.18}, "mean_basin_volumes_Å3": {"K": 18.8, "Sr": 16.3, "Pt": 18.7, "O": 14.3}}, "structure": {"cell": {"a": 13.623, "b": 3.878, "c": 7.603, "beta": 105.79}, "sites": [["K", "4i", 0.1476, 0, 0.0687], ["Sr", "4i", 0.1566, 0, 0.5839], ["Pt", "4i", 0.496, 0, 0.7266], ["O", "4i", 0.0045, 0, 0.2861], ["O", "4i", 0.3429, 0, 0.6441], ["O", "4i", 0.3525, 0, 0.2015]], "relaxed_in": "r²SCAN", "starting_structure": "a calculated one from the Alexandria database"}, "ground_state": {"method": "r²SCAN", "program": "our DFT code", "energy_above_hull_meV_per_atom": 60, "magnetic_order": "antiferromagnetic", "kind_of_order_is_decided_in_this_method": false}, "notes_on_the_results": {"notes": ["The remaining notes are on the crystal's structure and ground state.", "The magnetic order is undecided, since the lowest states are too close to rank with confidence.", "Spin–orbit coupling takes the ground state's largest spin moment from 0.38 to 0.23 μB."]}, "run_times": {"this_property": ["Our DFT code, r²SCAN single point with Bader charges (24 atoms, 300 k-points, spin-polarised): 77 s on 16 vCPUs (Intel Xeon)."]}}